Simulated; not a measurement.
{"formula": "GeO2", "space_group": "P4_2/mnm", "property": "a dopant's or impurity's charge states, levels and formation energy", "of": {"defect": "interstitial K"}, "series": ["Guests between the atoms in GeO2 (P4_2/mnm)", "K between the atoms in different crystals"], "results": {"r²SCAN": {"method": {"name": "r²SCAN supercell at one k-point, searched from several starting structures in PBEsol, corrected for its size, and set against HSE06's band edges, with the energies of the states that are stable or nearly so from a larger supercell of 234 atoms", "program": "VASP 6.6.1 for the supercells and the alignment of the band edges, and our DFT code for the host's permittivities, gap in HSE06 and competing phases, with our own scripts for the search, the relaxations and the size correction", "known_error": "As it's run here, against 10 measured levels of interstitials (all in Si or Ge), this method was 0.08 eV off on average, or 7% of the gap (18% at worst), where guessing mid-gap is 27% off. Any that it didn't find in the gap (2) count as at its edge. That passed our mark. The tests of the method as it's run here weren't blind: the calculation, and our rules for which values count, were refined after results on those cases had been seen, though nothing was fitted to them. Formation energies were checked only for 8 interstitial 3d metals in Si, and were 0.43 eV (16%) from measured ones on average, and mostly too low.", "formation_energies": "They are VASP's, all lowered by 0.24 eV, which is our DFT code's difference from it on single points at a charge of +1, each with its own elements. That is because VASP's PAW files here are lighter."}, "values": {"host_band_gap_in_HSE06_eV": 3.76, "stable_charges": [1, 0], "transition_levels": [{"charges": "+1/0", "rests_on": "a hydrogen-like model with r²SCAN's band mass", "above_valence_band_eV": 3.73, "below_conduction_band_eV": 0.02, "kind": "shallow donor"}], "formation_energy_with_fermi_level_at_valence_band_top_eV": {"+1": 6.75, "0": 10.48}, "formation_energy_with_fermi_level_in_mid_gap_eV": 8.63, "growth_for_these_energies": {"favours_the_defect": "most", "chemical_potentials_from_elements_at_0_K_eV": {"K": -2.24}, "in_equilibrium_with": ["elemental Ge", "solid K₄Ge₉O₂₀ from the Materials Project"]}}, "bader_charges": {"method": "Bader's partition of r²SCAN's density in our DFT code, on VASP's structures and spins, in units of e. They are usually much smaller than formal charges.", "by_the_cell's_charge": {"+1": {"guest": 0.67, "nearest_neighbours": [{"element": "Ge", "count": 4, "mean_charge": 2.53, "in_the_perfect_crystal": 2.61}, {"element": "O", "count": 8, "mean_charge": -1.27, "in_the_perfect_crystal": -1.3}]}}}, "second_code": {"method": "Our DFT code repeated the stable states in r²SCAN as single points on VASP's structures and spins, with its own PAW files and its own energies of the elements. It then searched each for a lower electronic state, with the spin free and the atoms held. The structures, the band edges, any change in a larger supercell and any hydrogen-like estimate are taken from the first calculation, so those aren't checked.", "formation_energy_from_the_elements_in_mid_gap": {"VASP_eV": 6.62, "dft_eV": 6.39, "difference_as_percent": -3.6}, "search_by_charge": {"+1": "It found no state more than 0.05 eV lower."}}}, "HSE06": {"method": {"name": "HSE06 supercell at one k-point, with the atoms relaxed from where r²SCAN left them after a search in PBEsol, and corrected for its size, with r²SCAN's changes of energy in a larger supercell of 234 atoms", "program": "Our DFT code, after the semilocal runs in VASP 6.6.1, with our own scripts for the search, the relaxations and the size correction", "known_error": "As it's run here, against 9 measured levels of interstitials (all in Si or Ge), this method was 0.13 eV off on average, or 12% of the gap (28% at worst), where guessing mid-gap is 26% off. Any that it didn't find in the gap (2) count as at its edge. That missed our pass mark, since it lacked over a fifth of the levels. It gave no value for 1 more. The tests of the method as it's run here weren't blind: the calculation, and our rules for which values count, were refined after results on those cases had been seen, though nothing was fitted to them."}, "values": {"host_band_gap_eV": 3.78, "stable_charges": [1, 0], "transition_levels": [{"charges": "+1/0", "rests_on": "a hydrogen-like model with r²SCAN's band mass", "above_valence_band_eV": 3.75, "below_conduction_band_eV": 0.02, "kind": "shallow donor"}]}}, "DD-RSH-CAM": {"method": {"name": "DD-RSH-CAM supercell at one k-point, with the atoms relaxed from where r²SCAN left them after a search in PBEsol, and corrected for its size, with r²SCAN's changes of energy in a larger supercell of 234 atoms", "program": "Our DFT code, after the semilocal runs in VASP 6.6.1, with our own scripts for the search, the relaxations and the size correction", "known_error": "As it's run here, against 9 measured levels of interstitials (all in Si or Ge), this method was 0.23 eV off on average, or 20% of the gap (54% at worst), and mostly too high, where guessing mid-gap is 26% off. Any that it didn't find in the gap (2) count as at its edge. That missed our pass mark, since it lacked over a fifth of the levels. It gave no value for 1 more. The tests of the method as it's run here weren't blind: the calculation, and our rules for which values count, were refined after results on those cases had been seen, though nothing was fitted to them."}, "values": {"host_band_gap_eV": 5.19, "stable_charges": [1, 0], "transition_levels": [{"charges": "+1/0", "rests_on": "a hydrogen-like model with r²SCAN's band mass", "above_valence_band_eV": 5.17, "below_conduction_band_eV": 0.02, "kind": "shallow donor"}]}}}, "agreement": "The functionals r²SCAN, HSE06 and DD-RSH-CAM agree that this defect can turn positive (a donor level), and that it is stable at a charge of +1 and 0. A level counts here however deep it is, and needn't dope the crystal. The one level that can be compared is (+1/0): r²SCAN, HSE06 and DD-RSH-CAM make it shallow by the same hydrogen-like model, and differ by 1% of the gap. These results aren't independent: the hybrids start from r²SCAN's structures and spins, or from each other's, and try no other charge, and r²SCAN takes HSE06's band edges.", "formation_energy_from_the_elements_in_mid_gap": {"about": "The guest comes from its element at 0 K, and any atom that it replaces returns to its own, so no compound limits their chemical potentials. The Fermi level is in the middle of HSE06's gap, and each method has its own lowest charge there. The elements have r²SCAN's structures and magnetic orders in each method, but for weak moments and moves worth under 0.05 eV, and any change that r²SCAN found in a larger supercell is added in each. Unless it's noted otherwise, the r²SCAN and rev-vdW-DF2 values are VASP's, shifted by our DFT code's difference from it on single points in r²SCAN. The HSE06 value comes from the same code and supercells as its levels, with no dispersion forces. The rev-vdW-DF2 value comes from single points in VASP on r²SCAN's structures and spins, at each charge within 0.5 eV of the lowest in r²SCAN. HSE06's and rev-vdW-DF2's formation energies haven't been checked against measurements. The shift of VASP's values is 0.24 eV downwards.", "r²SCAN": {"program": "VASP, shifted towards our DFT code", "charge": 1, "energy_eV": 6.39}, "HSE06": {"program": "our DFT code", "charge": 1, "energy_eV": 6.56, "by_charge_with_fermi_level_at_valence_band_top_eV": {"+1": 4.67}}, "rev-vdW-DF2": {"program": "VASP, shifted towards our DFT code", "charge": 1, "energy_eV": 6.06}, "agreement": {"on_the_sign": "they agree", "spread_eV": 0.5, "spread_as_percent_of_the_mean_size": 8}}, "explaining_quantities": {"about": "These are for the first supercell, and the charges that came out stable, except those whose energy is only an estimate. Each functional relaxes from the last one's structure, and stops once it's predicted to gain under 8 meV more (16 in r²SCAN, after its first step), so distances may be a few hundredths of an Å off its own minimum, or still the last one's. One k-point can split bonds that should be equal, by as much as 6% for a soft centre in a narrow gap, and so a splitting of that size doesn't show a real distortion. A guest's move off its site may be false too. Orbitals are Kohn–Sham ones at the supercell's one k-point, which misses the band edges, and count from that functional's own valence-band top with no correction for the cell's charge, so they aren't transition levels. The nearest atoms needn't all be bonded.", "host_band_edges_on_r²SCAN's_structure_with_the_mean_potentials_aligned": {"r²SCAN": {"valence_band_top_eV": 0.0, "conduction_band_bottom_eV": 2.48}, "HSE06": {"valence_band_top_eV": -0.94, "conduction_band_bottom_eV": 2.82}}, "host_static_permittivity_in_r²SCAN_principal_values": [10.5, 14.3, 14.3], "r²SCAN": {"moments_and_shares": "within VASP's atomic spheres", "by_charge": {"+1": {"nearest_atoms_Å": {"O": [2.14, 2.14, 2.14, 2.14, 2.59, 2.59, 2.59, 2.59], "Ge": [2.56, 2.56, 2.57, 2.56]}, "largest_move_of_a_host_atom_Å": 0.42, "the_cell's_moment_μB": 0, "highest_filled_orbital": {"eV": -0.28, "percent_on_the_guest": 0}, "lowest_empty_orbital": {"eV": 3.42, "percent_on_the_guest": 0}}}}, "HSE06": {"moments_and_shares": "Hirshfeld's and Voronoi's, in our DFT code", "by_charge": {"+1": {"nearest_atoms_Å": {"O": [2.15, 2.15, 2.15, 2.15, 2.59, 2.6, 2.6, 2.6], "Ge": [2.6, 2.6, 2.6, 2.6]}, "largest_move_of_a_host_atom_Å": 0.43, "the_cell's_moment_μB": 0, "highest_filled_orbital": {"eV": -0.29, "percent_on_the_guest": 0}, "lowest_empty_orbital": {"eV": 4.83, "percent_on_the_guest": 0}}}}, "DD-RSH-CAM": {"moments_and_shares": "Hirshfeld's and Voronoi's, in our DFT code", "by_charge": {"+1": {"nearest_atoms_Å": {"O": [2.15, 2.15, 2.15, 2.15, 2.6, 2.6, 2.6, 2.6], "Ge": [2.63, 2.63, 2.63, 2.63]}, "largest_move_of_a_host_atom_Å": 0.43, "the_cell's_moment_μB": 0, "highest_filled_orbital": {"eV": -0.29, "percent_on_the_guest": 0}, "lowest_empty_orbital": {"eV": 6.38, "percent_on_the_guest": 0}}}}}, "structure": {"host": {"relaxed_in": "r²SCAN", "relaxed_by": "our DFT code", "cell": {"a": 4.412, "c": 2.87}, "sites": [["Ge", "2a", 0, 0, 0], ["O", "4f", 0.3061, 0.3061, 0]], "starting_structure": "a measured one from the Crystallography Open Database"}, "defect_in_r²SCAN": {"supercell_vectors_Å": [[0.0, 8.823, -5.74], [8.823, 0.0, -5.74], [-8.823, 0.0, -5.74]], "the_16_nearest_atoms_from_the_guest_by_charge_Å": {"+1": [["O", -1.1, 1.68, -0.74], ["O", 1.1, -1.69, -0.74], ["O", -1.69, -1.1, 0.74], ["O", 1.69, 1.1, 0.74], ["Ge", 2.46, 0.05, -0.72], ["Ge", -0.05, 2.46, 0.72], ["Ge", -2.46, -0.05, -0.72], ["Ge", 0.05, -2.46, 0.72], ["O", 0.82, -1.33, 2.06], ["O", 1.33, 0.82, -2.06], ["O", -0.82, 1.33, 2.06], ["O", -1.33, -0.83, -2.06], ["Ge", -0.05, 2.26, -2.15], ["Ge", 2.26, 0.05, 2.15], ["Ge", -2.26, -0.05, 2.15], ["Ge", 0.05, -2.26, -2.16]]}}}, "notes": {"on all the methods": ["Charges from +1 to −1 were calculated, in a supercell of 96 atoms whose images lie 10.5 Å apart. There, at one mean-value k-point, away from Γ, VASP relaxed 25 defect structures with PBEsol, and then, with r²SCAN, the best at each charge that the defect held. A relaxation stops, often at its first step in the second functional, once it is predicted to gain under 4 meV more in the first or 8 meV in the second (16 after its first step), and that gain is counted. One that runs out of steps may have up to 50 meV left. The size correction (after Kumagai and Oba) uses a static permittivity of 10.5 to 14.3 by axis. Of the structures in PBEsol, 16 began from random places, at a charge of +1. An earlier best structure at each such charge was also relaxed further in PBEsol, towards a tolerance of 0.2 meV. Where PBEsol left other forms near the best there, the lowest few were relaxed in r²SCAN too. That stage found no clearly lower state that is counted.", "Only its likeliest places and some random ones were calculated, so a lower one may have been missed.", "A guest that takes a host atom's site, and leaves that atom between the others, can count as this defect too, but the search often misses such forms. The values aren't compared with those of the two as separate defects, which may cost less.", "Only the nearest neighbours are listed, so longer bonds may be left out.", "Every value leaves out spin–orbit coupling, which in r²SCAN hardly changes the host's gap.", "The host was relaxed with its symmetry kept. On a coarser k-mesh that both codes took, VASP's gap with the supercell's PAW files differs from our DFT code's in HSE06 by −0.042 eV (−1.1%), and in DD-RSH-CAM by −0.134 eV (−2.6%). The conduction-band bottom is set by our DFT code's gap, so depths below it from VASP's cells would change by as much against VASP's own.", "DD-RSH-CAM's share of exact exchange comes from the electronic permittivity in r²SCAN, and wasn't made self-consistent. Fitted to the screening in the random-phase approximation on r²SCAN's bands, its inverse range is 1.53 Å⁻¹.", "The search can still miss a lower structure. In 91 settled defects of a random sample, twelve further random starting structures at each charge that they held lowered the least energy at some Fermi level by over 0.1 eV in 11, in r²SCAN's first supercell. The median of those falls was 0.4 eV (17% of the gap), and the largest 1.9 eV. Counting unstable charges too, 27 of 424 states fell by over 0.1 eV. This record's search had one more round than was tested there, and how often that still misses a structure wasn't measured.", "To scale any error here, 0.1 eV is 2.7% of this crystal's gap in HSE06. The tests and other runs of ours that the methods' notes cite mostly used earlier builds of the programs."], "on r²SCAN": ["Aligned by the mean electrostatic potential, HSE06's valence-band top lies 0.94 eV below r²SCAN's, and its conduction-band bottom 0.34 eV above r²SCAN's, whose gap is 2.48 eV with the supercell's settings. Unless it is said below, a deep level stays put while those edges move, so its depth changes by that edge's shift.", "With r²SCAN, VASP also relaxed the states that are stable or nearly so in a larger supercell, of 234 atoms whose images lie 13.5 Å apart, and corrected them likewise. That changed their energies by −0.24 eV at +1. The results include those changes, while the structures are the first cell's. Any other charge takes the change of the nearest one that was repeated. Counting from the valence-band top, the first cell alone gave (+1/0) shallow, about 0.022 eV from the conduction-band bottom by a hydrogen-like model. A still larger cell might move the formation energy by up to as much again, either way.", "The level (+1/0) is shallow: no deeper state of its electron was found by a search that began in PBEsol, and a hydrogen-like model with a calculated band mass of 0.27 free-electron masses binds it by roughly 0.022 eV.", "At a charge of +1, it has 8 O at 2.14 to 2.59 Å and 4 Ge at 2.56 Å.", "From its element at 0 K, whatever else that would form, it costs 2.24 eV less.", "O₂ is taken as no richer than at 1000 K and 1 bar, and all else is at 0 K.", "HSE06 often makes so wide a gap too narrow, by a few tenths of an eV or, in the widest, by over 2 eV, so levels may lie further from one edge or both than is given, and one just inside the true gap may be missed. The edges' error also passes into the formation energies of charged states, and of those with a shallow or localised carrier.", "The chemical potentials rest on energies at 0 K in r²SCAN, by our DFT code, of the elements, the host and any competing phases, each relaxed within its symmetry and searched for lower magnetic states in small cells. Those phases were picked from lists of known and predicted crystals by earlier calculations and learned potentials' estimates, so one may have been missed. Unmeasured cells that seem to be only the host with a little of the guest weren't counted."], "on HSE06": ["Our DFT code then relaxed the perfect cell and two of the defect's structures in HSE06, on the same lattice. The perfect cell's atoms moved by up to 0.01 Å, which gained 0.04 eV, and the defect's structures were given the same moves beforehand. The valence-band top and the gap of 3.78 eV are HSE06's by our DFT code for the crystal's own cell, whose atoms were relaxed likewise, but on a k-mesh and with its symmetry kept. That widened the gap by 0.02 eV.", "At each structure's end our DFT code searched for a lower electronic state, with the net spin free. The atoms were held in that search, so it can miss a state that is lower only once they have moved. For the states that count it found none more than 0.03 eV lower.", "With r²SCAN, VASP also relaxed the states that are stable or nearly so in a larger supercell, of 234 atoms whose images lie 13.5 Å apart, and corrected them likewise. That changed their energies by −0.24 eV at +1. HSE06 wasn't run in that cell, and its energies at those charges are given the same changes. Any other charge takes the change of the nearest one that was repeated.", "As the Fermi level rises through the gap, the defect's charge goes from +1 to 0. (+1/0) is shallow: no deeper state of its electron was found, and a hydrogen-like model with a calculated band mass of 0.27 free-electron masses binds it by roughly 0.022 eV. No negative state was found to be stable in the gap.", "Counting from the valence-band top, the study from r²SCAN's energies, in HSE06's gap of 3.76 eV on r²SCAN's structure, has (+1/0) shallow, about 0.022 eV from the conduction-band bottom by a hydrogen-like model.", "At a charge of +1, it has 8 O at 2.15 to 2.60 Å and 4 Ge at 2.60 Å.", "In HSE06 some of the charge is in a band at a charge of 0, so that state is left out.", "The defect's own relaxation in HSE06 gained 0.11 eV at +1.", "These further numbers aren't settled. A state at a charge of 0 isn't counted, since some of the charge is in a band. If it is counted, then by HSE06's own states, at +1 and 0, (+1/0) lies 0.79 eV inside the conduction band. The energy of so spread an electron depends on the cell. At its one k-point, the perfect crystal's lowest empty level lies 1.06 eV above the conduction-band bottom, and the electron gains up to 0.15 eV by exchange with itself.", "A shallow level's depth isn't the hybrid's own, since the model takes the mass and permittivity that the study in r²SCAN used. HSE06 often makes so wide a gap too narrow, by a few tenths of an eV or, in the widest, by over 2 eV, so levels may lie further from one edge or both than is given, and one just inside the true gap may be missed."], "on DD-RSH-CAM": ["Our DFT code then relaxed the perfect cell and two of the defect's structures in DD-RSH-CAM, on the same lattice. The perfect cell's atoms moved by up to 0.01 Å, which gained 0.12 eV, and the defect's structures were given the same moves beforehand. The valence-band top and the gap of 5.19 eV are DD-RSH-CAM's by our DFT code for the crystal's own cell, whose atoms were relaxed likewise, but on a k-mesh and with its symmetry kept. That widened the gap by 0.04 eV. DD-RSH-CAM's share of exact exchange falls from 100% at short range to 25% at long range, which is the inverse of the crystal's electronic permittivity, and is half way between at 0.3 Å.", "At each structure's end our DFT code searched for a lower electronic state, with the net spin free. The atoms were held in that search, so it can miss a state that is lower only once they have moved. For the states that count it found none more than 0.03 eV lower.", "With r²SCAN, VASP also relaxed the states that are stable or nearly so in a larger supercell, of 234 atoms whose images lie 13.5 Å apart, and corrected them likewise. That changed their energies by −0.24 eV at +1. DD-RSH-CAM wasn't run in that cell, and its energies at those charges are given the same changes. Any other charge takes the change of the nearest one that was repeated.", "As the Fermi level rises through the gap, the defect's charge goes from +1 to 0. (+1/0) is shallow: no deeper state of its electron was found, and a hydrogen-like model with a calculated band mass of 0.27 free-electron masses binds it by roughly 0.022 eV. No negative state was found to be stable in the gap.", "Counting from the valence-band top, the study from r²SCAN's energies, in HSE06's gap of 3.8 eV, has (+1/0) shallow, about 0.022 eV from the conduction-band bottom by a hydrogen-like model.", "At a charge of +1, it has 8 O at 2.15 to 2.60 Å.", "In DD-RSH-CAM some of the charge is in a band at a charge of 0, so that state is left out.", "The defect's own relaxation in DD-RSH-CAM gained 0.29 eV at +1.", "These further numbers aren't settled. A state at a charge of 0 isn't counted, since some of the charge is in a band. If it is counted, then by DD-RSH-CAM's own states, at +1 and 0, (+1/0) lies 0.59 eV inside the conduction band. The energy of so spread an electron depends on the cell. At its one k-point, the perfect crystal's lowest empty level lies 1.17 eV above the conduction-band bottom, and the electron gains up to 0.46 eV by exchange with itself.", "A shallow level's depth isn't the hybrid's own, since the model takes the mass and permittivity that the study in r²SCAN used. In our tests on oxides of Zn, Cd or main-group metals, DD-RSH-CAM's gap was usually wider than the measured one, in nine of them by 0.7 eV on average. So this gap may be too wide, and levels may lie nearer one edge or both than is given."]}, "run_times": ["HSE06 single point, with a search for lower states, in our DFT code (96 atoms): 311 s on 8 vCPUs (AMD EPYC).", "HSE06 relaxation, with a search for lower states, in our DFT code, 3 runs (96 to 97 atoms): 208 to 1,165 s each on 8 vCPUs (AMD EPYC, Intel Xeon).", "HSE06 band edges of the host in our DFT code (6 atoms): 5 s on 16 vCPUs (AMD EPYC).", "HSE06 relaxation of the host's own cell in our DFT code (6 atoms): 18 s on 8 vCPUs (AMD EPYC).", "HSE06 band edges of the host in our DFT code (6 atoms): 11 s on 8 vCPUs (AMD EPYC).", "DD-RSH-CAM single point, with a search for lower states, in our DFT code (96 atoms): 430 s on 8 vCPUs (AMD EPYC).", "DD-RSH-CAM relaxation, with a search for lower states, in our DFT code, 3 runs (96 to 97 atoms): 293 to 1,737 s each on 8 vCPUs (AMD EPYC).", "DD-RSH-CAM band edges of the host in our DFT code (6 atoms): 8 s on 16 vCPUs (AMD EPYC).", "DD-RSH-CAM relaxation of the host's own cell in our DFT code (6 atoms): 23 s on 8 vCPUs (AMD EPYC).", "DD-RSH-CAM band edges of the host in our DFT code (6 atoms): 26 s on 8 vCPUs (AMD EPYC).", "HSE06 single point of a reference in our DFT code (1 atoms): 16 s on 8 vCPUs (AMD EPYC).", "r²SCAN single point, with a search for lower states, in our DFT code, 2 runs (96 to 97 atoms): 45 to 49 s each on 8 vCPUs (AMD EPYC).", "r²SCAN single point of a reference in our DFT code (1 atoms): 4 s on 8 vCPUs (AMD EPYC)."]}